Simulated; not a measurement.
{"formula": "Ti3V3Sn2", "space_group": "R32", "property": "relaxed structure and formation energy", "method": {"name": "r²SCAN", "program": "dft", "known_error": "On magnetic metals in our tests, it missed measured formation enthalpies by 0.08 eV per atom and volumes by 2% on average. Its competing phases and elements may have used any of our builds. Put on one zero, their energies agreed within 0.13 meV per atom in nine of ten, but about one magnetic run in fifty ended in another state."}, "notes": ["A learned potential took the relaxation's first steps, and DFT finished it. No distortion of lower symmetry was looked for, except any that an order of spins or orbitals brings, so the crystal may be unstable against one.", "The values with spin–orbit coupling rest on a further run, with no atom moved and the spins started along c. All the others leave it out.", "The hull is built from a list of measured and predicted phases of these elements, in the same method. Most of those were relaxed by a learned potential and then loosely by DFT, which in a few left the potential's cell as it was.", "In our tests the cohesive energies of 22 transition metals missed by 0.4 eV per atom on average, and a compound carries its elements' errors in proportion.", "The states at the Fermi level are averaged over about 0.1 eV.", "The formation energy is relative to ω-Ti (lower in r²SCAN than its usual form), bcc V and grey Sn.", "Our list of phases has no other structure of this formula, so none was compared.", "r²SCAN puts grey tin, the reference for Sn, about 0.1 eV per atom too far below white tin, the metal (against the real difference in Mehl et al., arXiv:2010.07168). So a metal's formation energy can be about 0.1 eV too high for each Sn atom, as our fit to measured intermetallics also finds, with a wide scatter. That changes its energy above the hull only where elemental Sn is a competing phase.", "r²SCAN can give a metal moments that are too large, or that the real one lacks, and can choose the wrong order.", "r²SCAN's large moments on V made several metals' volumes over 5% too large in our tests."], "caution": "Some of these results are doubtful; see the notes after them.", "values": {"formation_energy_eV_per_atom": -0.224, "energy_above_hull_meV_per_atom": 102, "cohesive_energy_eV_per_atom": 4.55, "band_gap_eV": 0.0, "states_at_fermi_level_per_eV_per_atom": 0.86, "unenhanced_sommerfeld_coefficient_mJ_per_K2_per_mol_of_atoms": 2.02, "density_g_per_cm3": 6.55, "volume_Å3_per_atom": 16.92, "magnetic_order": "antiferromagnetic", "kind_of_order_is_decided_in_this_method": true, "net_moment_μB_per_formula_unit": 0.0, "formation_energy_with_spin_orbit_eV_per_atom": -0.224, "band_gap_with_spin_orbit_eV": 0.0, "states_at_fermi_level_with_spin_orbit_per_eV_per_atom": 0.86, "dimensions_of_bonding": 3, "is_polar": false, "nearest_neighbours_Å": {"Ti–V": 2.57, "Ti–Sn": 2.86}, "neighbours": {"Ti": "6 V (2 at 2.57, 2 at 3.10 and 2 at 3.15 Å), 4 Sn (2 at 2.86 and 2 at 2.91 Å) and 4 Ti (2 at 3.09 and 2 at 3.22 Å)", "V": "6 Ti (2 at 2.57, 2 at 3.10 and 2 at 3.15 Å), 4 Sn at 2.86 Å and 4 V (2 at 3.07 and 2 at 3.28 Å)", "Sn": "6 Ti (3 at 2.86 and 3 at 2.91 Å) and 6 V at 2.86 Å [icosahedron]"}, "lowest_mixture_of_other_formulas": [{"formula": "TiV2Sn", "space_group": "Fm-3m", "share_of_atoms": 0.75, "formation_energy_eV_per_atom": -0.32, "structure_is_from": "our own calculations"}, {"formula": "Ti3Sn", "space_group": "Pm-3n", "share_of_atoms": 0.25, "formation_energy_eV_per_atom": -0.344, "structure_is_by_analogy": true}], "energy_above_that_mixture_meV_per_atom": 102}, "structure": {"cell": {"a": 7.318, "c": 8.754}, "sites": [["Ti", "9d", 0.254, 0, 0], ["V", "9e", 0.7411, 0, 0.5], ["Sn", "6c", 0, 0, 0.255]], "relaxed_in": "r²SCAN", "before_relaxation": {"source": "a calculated one from the Open Quantum Materials Database", "space_group": "R32", "cell": {"a": 7.199, "c": 8.793}, "sites": [["Ti", "9d", 0.253, 0, 0], ["V", "9e", 0.7514, 0, 0.5], ["Sn", "6c", 0, 0, 0.2531]]}}, "notes_on_the_results": {"notes": ["The relaxed crystal is itself among the listed phases, one built by analogy with a form of Ti₃Nb₃Sn₂.", "In its magnetic order, a distortion shifts atoms by up to 0.05 Å, which is averaged out in the structure that is given."]}, "run_times": {"relaxation_and_ground_state": ["The learned potential PET-OMat, first guess at the structure, which DFT may not use (8 atoms): 6 s on 4 vCPUs (AMD EPYC).", "r²SCAN single point, 10 runs: from 12 s (8 atoms, 80 k-points, spin-polarised) to 69 s (8 atoms, 686 k-points, spin-polarised) on 4 vCPUs (AMD EPYC), summing to 5.9 min.", "r²SCAN single point, 13 runs (spin-polarised): from 11 s (16 atoms, 128 k-points, light settings) to 65 s (32 atoms, 200 k-points) on 16 vCPUs (AMD EPYC), summing to 6.9 min.", "r²SCAN relaxation, 5 runs (spin-polarised): from 16 s (8 atoms, 250 k-points, 5 steps) to 2.1 min (32 atoms, 108 k-points, 7 steps) on 16 vCPUs (AMD EPYC), summing to 4.5 min.", "r²SCAN single point, 3 runs (8 atoms, spin-polarised): from 2.3 min (80 k-points) to 2.9 min (256 k-points, light settings) on 4 vCPUs (AMD EPYC), summing to 8.1 min.", "r²SCAN single point with band energies (32 atoms, 200 k-points, bands at 68 k-points, spin-polarised): 2.7 min on 16 vCPUs (AMD EPYC).", "r²SCAN single point with density of states (32 atoms, 32 k-points, 256-point k-mesh for the density of states, spin-polarised): 49 s on 16 vCPUs (AMD EPYC).", "r²SCAN+SOC single point with density of states (32 atoms, 32 k-points, 256-point k-mesh for the density of states): 3.5 min on 16 vCPUs (AMD EPYC).", "Together these used 5.8 vCPU-hours."]}}